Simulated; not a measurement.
{"formula": "K2LiScP2", "space_group": "Ibam", "property": "orbital make-up of the electronic states", "method": {"name": "r²SCAN+rVV10, with Löwdin's projections of the states", "program": "our DFT code", "known_error": "In our tests on 61 crystals, our DFT code and VASP agreed within 0.05 eV on a centre and 1 point on a share nine times in ten, but another choice of orbitals often changes a share by 10 to 60% of itself, and typically moves a centre by 0.1 eV, or by 0.3 for an early metal's d and 0.7 for a metal's p."}, "notes": ["Our DFT code projects the states on free atoms' orbitals, made orthogonal by Löwdin's method, and our own script averages over energy, so counts and shares are approximate.", "A shell's centre is the mean energy of the middle 80% of its filled states, over all its element's atoms, and its marks are the means around their 10% and 90% points. Its count includes its share of the bonds, so a formally empty shell has one too.", "Energies are from the valence-band top, and states are counted down to −17 eV. A shell may have gaps between its marks, so its centre is a mean and needn't be a level. Weight in a distant band can pull a mark far out, and the centre too.", "The shares of the highest filled and the lowest empty state are means over any states that are degenerate with them. Those within 0.3 eV can differ, since a flatter band nearby can outweigh that state.", "The rest of the states lies in shells that aren't named, such as most elements' outer s, or in no orbital, as between the atoms. Most metals' empty p shells aren't projected on, so their neighbours' counts and shares take in part of that weight.", "The d shell of Sc is wide enough to take in part of the neighbours' states, so its weight in the filled states can be too high.", "The remaining notes are on the crystal's structure and ground state.", "The gap in r²SCAN+rVV10 is typically 20 to 30% too narrow, by our tests."], "values": {"filled_shells": {"K 3p": {"electrons_per_atom": 6.0, "centre_eV": -14.46, "lower_mark_eV": -14.6, "upper_mark_eV": -14.4}, "Sc 3d": {"electrons_per_atom": 1.7, "centre_eV": null, "lower_mark_eV": null, "upper_mark_eV": -0.8}, "P 3p": {"electrons_per_atom": 4.5, "centre_eV": -1.37, "lower_mark_eV": -2.3, "upper_mark_eV": -0.8}}, "shares_within_0.3_eV_of_the_valence_band_top_percent": {"P 3p": 91, "Sc 3d": 4, "the rest": 5}, "shares_within_0.3_eV_of_the_conduction_band_bottom_percent": {"Sc 3d": 73, "P 3p": 7, "the rest": 20}, "shares_of_the_highest_filled_state_percent": {"P 3p": 95, "Sc 3d": 1, "the rest": 4}, "shares_of_the_lowest_empty_state_percent": {"Sc 3d": 70, "P 3p": 8, "the rest": 22}}, "structure": {"cell": {"a": 6.419, "b": 14.464, "c": 6.493}, "sites": [["K", "8j", 0.2118, 0.1794, 0], ["Li", "4a", 0, 0, 0.25], ["Sc", "4b", 0.5, 0, 0.25], ["P", "8j", 0.2343, 0.4095, 0]], "relaxed_in": "r²SCAN+rVV10", "starting_structure": "a calculated one from the Open Quantum Materials Database"}, "ground_state": {"method": "r²SCAN+rVV10", "program": "our DFT code", "energy_above_hull_meV_per_atom": 0, "magnetic_order": "none"}, "notes_on_the_results": {"notes": ["Part of Sc 3d lies far down, among the s bands, which pull its lower mark down to −6.1 eV, and can pull its centre too, which comes out at −1.56 eV, so neither is given as a value.", "The highest energy at which K 3p holds most of the states is −14.34 eV, and the next band begins 4.85 eV above that."]}, "run_times": {"this_property": ["Our DFT code, r²SCAN+rVV10 single point with density of states (12 atoms, 5×5×5 k-mesh, 10×10×10 k-mesh for the density of states): 43 s on 16 vCPUs (Intel Xeon)."]}}